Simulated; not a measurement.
{"formula": "Rb4TlNp3Se8", "space_group": "R-3m", "property": "Mössbauer parameters", "of": {"nucleus": "237Np"}, "method": {"name": "r²SCAN+rVV10", "program": "dft", "known_error": "In our tests its isomer shifts missed 6 measured ones by 6 mm/s on average, of a range of 92."}, "notes": ["The parameters are for atoms at rest. They are calculated with harder PAW data than usual. Velocities are for the γ ray of 59.54 keV. The coupling is eQVzz, for the ground level's tabulated quadrupole moment Q of +3886 mb (Stone, IAEA, INDC(NDS)-0833, 2021).", "The isomer shift is against NpAl₂, from the density at the nucleus by a straight line that is fitted to the measured shifts of 6 sites. So few sites, of which only one is in a metal, make the known error itself unsure. The one of Np(VI) was missed by 16 mm/s when it was left out of the fit. We haven't compared this nucleus's calculated couplings with measured ones.", "Spin–orbit coupling is left out, which can move the gradients at and beside Tl and Np. In our tests it moved some heavy elements' by next to nothing, and Bi's in Bi₂Se₃ by over half.", "The gradients are those of the magnetic state, whose order, uneven filling of the orbitals or slight distortion can give a site a gradient or an asymmetry that the structure's symmetry forbids.", "The remaining notes are on the crystal's structure and ground state.", "A partly filled 5f shell has several states in r²SCAN, and a calculation can end in one that is up to 0.1 eV per atom above the lowest, with another gap and another ranking of the magnetic orders.", "The ground state's moments on neptunium are the spins alone, without the orbital moments that spin–orbit coupling brings. The real moments on neptunium, and their order, may be quite different, or they may vanish.", "r²SCAN+rVV10 can give a metal moments that are too large, or that the real one lacks, and can choose the wrong order."], "caution": "The crystal's structure or ground state is in some doubt; see the notes after the results.", "structure": {"cell": {"a": 8.692, "c": 23.454}, "sites": [["Rb", "3a", 0, 0, 0], ["Rb", "9e", 0.5, 0, 0], ["Tl", "3b", 0, 0, 0.5], ["Np", "9d", 0.5, 0, 0.5], ["Se", "6c", 0, 0, 0.2332], ["Se", "18h", 0.1574, 0.8426, 0.1005]], "relaxed_in": "r²SCAN+rVV10", "starting_structure": "a calculated one from the Alexandria database"}, "values": {"sites": {"Np": {"isomer_shift_mm_per_s": 11, "quadrupole_coupling_mm_per_s": null}}}, "ground_state": {"method": "r²SCAN+rVV10", "program": "dft", "energy_above_hull_meV_per_atom": 16, "magnetic_order": "antiferromagnetic", "kind_of_order_is_decided_in_this_method": false}, "notes_on_the_results": {"notes": ["At Np the calculation gives a quadrupole coupling eQVzz of +29.38 mm/s, from Vzz = +15.0 at 70° to its shortest bond (to Se) and η = 0.57, with Vzz in 10²¹ V/m².", "No quadrupole coupling is given as a value, since the f shell may be partly filled, and this calculation can't be relied on for which of its orbitals are filled.", "No hyperfine field is given, since at Np it usually comes mostly from the 5f electrons' orbital moment, which needs spin–orbit coupling.", "The remaining notes are on the crystal's structure and ground state.", "The magnetic order is undecided, since the states that were compared may fill their orbitals differently.", "The ground state's Fermi level lies about 0.4 eV below a gap of about 0.8 eV, with 4 holes between them for every 32 atoms. r²SCAN puts the filled 5f levels of neptunium too high and the empty ones too low, which can close a gap.", "Spin–orbit coupling takes the ground state's density of states at the Fermi level from 0.30 to 0.36 per eV per atom."]}, "run_times": {"this_property": ["r²SCAN+rVV10 single point with electric field gradients, 2 runs (32 atoms, spin-polarised, 800 eV cutoff): 7.2 min (108 k-points) and 18 min (50 k-points) on 32 vCPUs (AMD EPYC)."]}}